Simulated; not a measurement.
{"formula": "C15H8BrCl2FO", "space_group": "Pc", "property": "spin–orbit splittings at the band edges", "method": {"name": "r²SCAN with spin–orbit coupling", "program": "dft", "known_error": "In our tests on 11 semiconductors with no atom heavier than tellurium, r²SCAN's split-off energies were typically 5% under the measured ones (in Carrier and Wei, arXiv:cond-mat/0403409), while its gaps are usually too narrow, and its spin splittings have had only one test against measurement (Sakano et al., arXiv:1205.3005)."}, "notes": ["The bands, and so the gap, were made self-consistent with spin–orbit coupling, with no atom moved.", "Coordinates of k are in the reciprocal axes of the conventional cell.", "The remaining notes are on the crystal's structure and ground state.", "In a crystal of molecules, the gap in r²SCAN+rVV10 was typically 35 to 45% narrower than by G₀W₀ in our tests."], "structure": {"cell": {"a": 6.586, "b": 14.245, "c": 7.399, "beta": 95.31}, "sites": [["C", "2a", 0, 0.0061, 0], ["C", "2a", 0.0916, 0.1846, 0.5496], ["C", "2a", 0.1226, 0.2867, 0.5952], ["C", "2a", 0.1898, 0.0206, 0.5812], ["C", "2a", 0.234, 0.1153, 0.6049], ["C", "2a", 0.2907, 0.3367, 0.5201], ["C", "2a", 0.3766, 0.3035, 0.3742], ["C", "2a", 0.5465, 0.3051, 0.0959], ["C", "2a", 0.5412, 0.3374, 0.2752], ["C", "2a", 0.7037, 0.3304, 0.994], ["C", "2a", 0.7006, 0.3952, 0.3501], ["C", "2a", 0.8626, 0.3862, 0.071], ["C", "2a", 0.8601, 0.4183, 0.2485], ["C", "2a", 0.8586, 0.0629, 0.4427], ["C", "2a", 0.9022, 0.1569, 0.468], ["H", "2a", 0.3009, 0.0321, 0.1283], ["H", "2a", 0.3057, 0.2392, 0.319], ["H", "2a", 0.4241, 0.2604, 0.0373], ["H", "2a", 0.7059, 0.3065, 0.8554], ["H", "2a", 0.7032, 0.4195, 0.4886], ["H", "2a", 0.7875, 0.2088, 0.4254], ["H", "2a", 0.988, 0.4038, 0.9921], ["H", "2a", 0.9835, 0.462, 0.3076], ["O", "2a", 1.007, 0.3241, 0.6927], ["Br", "2a", 0.3564, 0.4527, 0.6342], ["Cl", "2a", 0.4659, 0.1445, 0.7207], ["Cl", "2a", 0.9386, 0.123, 0.9752], ["F", "2a", 0.6762, 0.0379, 0.363]], "relaxed_in": "r²SCAN+rVV10", "starting_structure": "a measured one from the Crystallography Open Database"}, "values": {"r²SCAN_gap_without_the_coupling_eV": 2.58, "r²SCAN_gap_with_the_coupling_eV": 2.57, "valence_top_at": "near k = (0.04, 0.23, 0.15)", "conduction_bottom_at": "near k = (0.33, 0.08, 0.33)", "valence_spin_splitting_meV": 2, "conduction_spin_splitting_meV": 1}, "ground_state": {"method": "r²SCAN+rVV10", "program": "dft", "energy_above_hull_meV_per_atom": 278, "magnetic_order": "none"}, "notes_on_the_results": {"notes": ["Without the coupling, neither edge is a threefold level that lies clear of the other bands, so no split-off energy is given.", "Spins at the valence edge: the band's two branches lie 2.5 meV apart. The edge lies 0.168 Å⁻¹ from Γ, where time reversal makes them meet, and 3.3 meV higher than the band there. That is more than the splitting, so the edge has been moved by something else, and no linear coefficient describes it.", "Spins at the conduction edge: the band's two branches lie 1.2 meV apart. The edge is a valley away from the k-points at which time reversal makes them meet, so it has no linear coefficient.", "The remaining notes are on the crystal's structure and ground state.", "Its volume ends 5% smaller than in the measured structure from which it began. The calculation leaves out thermal and zero-point expansion."]}, "run_times": {"this_property": ["r²SCAN single point, 2 runs (56 atoms): 17 s (18 k-points) and 38 s (60 k-points) on 16 vCPUs (Intel Xeon).", "r²SCAN single point with band energies, 3 runs (56 atoms, 18 k-points): from 20 s (bands at 37 k-points) to 38 s (bands at 25 k-points) on 16 vCPUs, summing to 95 s.", "r²SCAN+SOC single point with band energies (56 atoms, 18 k-points, with a search for the band edges over many further k-points): 9.5 min on 16 vCPUs (Intel Xeon).", "Together these used 3.2 vCPU-hours."]}}